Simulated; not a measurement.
{"formula": "PbY2CdO6", "space_group": "R3", "property": "relaxed structure and formation energy", "method": {"name": "r²SCAN", "program": "dft", "known_error": "On oxides and halides in our tests, it missed measured formation enthalpies by 0.07 eV per atom and volumes by 1% on average. Its competing phases and elements may have used any of our builds. Put on one zero, their energies agreed within 0.13 meV per atom in nine of ten, but about one magnetic run in fifty ended in another state."}, "notes": ["A learned potential took the relaxation's first steps, and DFT finished it. No distortion of lower symmetry was looked for, except any that an order of spins or orbitals brings, so the crystal may be unstable against one.", "The values with spin–orbit coupling rest on a further run, with no atom moved. All the others leave it out. In our tests on four compounds of Pb, formation energies lay 0.12 eV per atom below measured enthalpies on average without the coupling, and 0.03 below with it.", "The hull is built from a list of measured and predicted phases of these elements, in the same method. Most of those were relaxed by a learned potential and then loosely by DFT, which in a few left the potential's cell as it was.", "In our tests the cohesive energies of 22 transition metals missed by 0.4 eV per atom on average, and a compound carries its elements' errors in proportion.", "Without spin–orbit coupling, which lowers free atoms of Tl, Pb, Bi and Po, the cohesive energy is too high.", "A label such as Y1 counts that element's sites, in the structure's order.", "The formation energy is relative to fcc Pb, hcp Y (ferromagnetic in r²SCAN, unlike the real metal; the moments lower that metal by about 40 meV per Y atom), hcp Cd and O₂ molecules.", "Our list of phases has no other structure of this formula, so none was compared.", "The gap of an oxide of Zn, Cd, In or tetravalent Sn in r²SCAN is often half the real one."], "structure": {"cell": {"a": 5.735, "c": 15.122}, "sites": [["Pb", "3a", 0, 0, 0], ["Y", "3a", 0, 0, 0.2118], ["Y", "3a", 0, 0, 0.7104], ["Cd", "3a", 0, 0, 0.4894], ["O", "9b", 0.0133, 0.3106, 0.6061], ["O", "9b", 0.0502, 0.6729, 0.7694]], "relaxed_in": "r²SCAN", "before_relaxation": {"source": "a calculated one from the Alexandria database", "space_group": "R3", "cell": {"a": 5.799, "c": 15.362}, "sites": [["Pb", "3a", 0, 0, 0], ["Y", "3a", 0, 0, 0.2112], ["Y", "3a", 0, 0, 0.7095], ["Cd", "3a", 0, 0, 0.4886], ["O", "9b", 0.0101, 0.3095, 0.6066], ["O", "9b", 0.0516, 0.6763, 0.7698]]}}, "values": {"formation_energy_eV_per_atom": -2.463, "energy_above_hull_meV_per_atom": 38, "cohesive_energy_eV_per_atom": 5.38, "band_gap_eV": 1.97, "gap_is_direct": true, "least_direct_gap_eV": 1.97, "density_g_per_cm3": 6.86, "volume_Å3_per_atom": 14.36, "magnetic_order": "none", "formation_energy_with_spin_orbit_eV_per_atom": -2.438, "band_gap_with_spin_orbit_eV": 1.97, "least_direct_gap_with_spin_orbit_eV": 1.97, "dimensions_of_bonding": 3, "is_polar": true, "nearest_neighbours_Å": {"Pb–O": 2.15, "Y–O": 2.22, "Cd–O": 2.24}, "neighbours": {"Pb": "6 O (3 at 2.15 and 3 at 2.26 Å) [PbO₆ octahedron, angles 78 to 103°]", "Y1": "6 O (3 at 2.25 and 3 at 2.33 Å) [YO₆ octahedron, angles 75 to 104°]", "Y2": "6 O (3 at 2.22 and 3 at 2.35 Å) [YO₆ octahedron, angles 80 to 105°]", "Cd": "6 O (3 at 2.24 and 3 at 2.48 Å) [CdO₆ octahedron, uneven bonds, angles 75 to 108°]", "O1": "1 Pb at 2.15 Å, 2 Y at 2.25 and 2.35 Å and 1 Cd at 2.48 Å", "O2": "2 Y at 2.22 and 2.33 Å, 1 Cd at 2.24 Å and 1 Pb at 2.26 Å"}, "shortest_distances_of_other_pairs_Å": {"Pb–Y": 3.2, "Y–Cd": 3.34}, "lowest_mixture_of_other_formulas": [{"formula": "Y2O3", "space_group": "Ia-3", "share_of_atoms": 0.375, "formation_energy_eV_per_atom": -3.871, "structure_is_from": "the Materials Project"}, {"formula": "PbCd2O4", "space_group": "Pbam", "share_of_atoms": 0.35, "formation_energy_eV_per_atom": -1.175, "structure_is_from": "the Materials Project"}, {"formula": "Pb2Y2O7", "space_group": "Fd-3m", "share_of_atoms": 0.275, "formation_energy_eV_per_atom": -2.32, "structure_is_from": "the Materials Project"}], "energy_above_that_mixture_meV_per_atom": 38}, "notes_on_the_results": {"notes": ["Through its 6 O, Pb shares a face with 1 Y, edges with 3 Y, and corners with 3 Y and 6 Cd. Through its 6 O, Y1 shares a face with 1 Pb, edges with 3 Cd, and corners with 3 Pb and 6 Y (Y–O–Y 129 to 133°). Through its 6 O, Y2 shares a face with 1 Cd, edges with 3 Pb, and corners with 6 Y (Y–O–Y 129 to 133°) and 3 Cd. Through its 6 O, Cd shares a face with 1 Y, edges with 3 Y, and corners with 6 Pb and 3 Y.", "No moments survive from a start with parallel spins.", "The band gap is direct, at Γ."]}, "run_times": {"relaxation_and_ground_state": ["The learned potential PET-MAD, first guess at the structure, which DFT may not use (10 atoms): 14 s on 4 vCPUs (Intel Xeon).", "r²SCAN single point, 3 runs (10 atoms): from 10 s (50 k-points) to 22 s (320 k-points) on 4 vCPUs (Intel Xeon), summing to 49 s.", "r²SCAN relaxation (10 atoms, 4×4×4 k-mesh, 5 steps): 12 s on 4 vCPUs (Intel Xeon).", "r²SCAN single point with band energies, 3 runs (10 atoms, 4×4×4 k-mesh): from 10 s (bands at 7 k-points) to 25 s (bands at 80 k-points) on 4 vCPUs (Intel Xeon), summing to 47 s.", "r²SCAN+SOC single point with band energies (10 atoms, 50 k-points, bands at 11 k-points): 33 s on 4 vCPUs (Intel Xeon).", "Together these used 10 vCPU-minutes."]}}